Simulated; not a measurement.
{"formula": "SrGa2Sb2O7", "space_group": "R32", "property": "large polarons", "method": {"name": "r²SCAN, by Fröhlich's model and Feynman's solution of it, from the band masses, the Born charges and the vibrations at Γ", "program": "dft", "known_error": "In our tests on six simple semiconductors and halides, the electrons' coupling lay within 20% of the value that follows from measurements in five (listed by Devreese, arXiv:cond-mat/0004497) and was half of it in CuCl (whose measured phonon we took from memory), and holes, edges of d or f bands and compounds of Pb, Bi or Po weren't tested."}, "notes": ["Spin–orbit coupling is left out. Where an edge is made of the levels of Sb, other than s levels, it can change that carrier's mass severalfold, and the other values change with the mass.", "Masses are in electron masses, at the polar phonons' energy from each band edge, and α is the Fröhlich coupling. The model leaves out short-range forces, which can trap a carrier whatever its α.", "Here k is in the reciprocal vectors of the cell that is given.", "The remaining notes are on the crystal's structure and ground state.", "The gap in r²SCAN is typically 20 to 30% too narrow, by our tests."], "caution": "Some of these results are doubtful; see the notes after them.", "values": {"electron_frohlich_coupling": 5.73, "electron_polaron_binding_meV": null, "electron_polaron_mass_m_e": null, "hole_frohlich_coupling": 6.72, "hole_polaron_binding_meV": null, "hole_polaron_mass_m_e": null, "mean_longitudinal_polar_phonon_meV": 30}, "structure": {"cell": {"a": 5.422, "c": 23.914}, "sites": [["Sr", "3a", 0, 0, 0], ["Ga", "6c", 0, 0, 0.4249], ["Sb", "6c", 0, 0, 0.2232], ["O", "3b", 0, 0, 0.5], ["O", "18f", 0.0102, 0.6267, 0.9343]], "relaxed_in": "r²SCAN", "starting_structure": "a calculated one, made by putting other elements into a structure from the Materials Project or the Crystallography Open Database and relaxing it with the learned potential PET-OMat"}, "ground_state": {"method": "r²SCAN", "program": "dft", "energy_above_hull_meV_per_atom": 32, "magnetic_order": "none"}, "notes_on_the_results": {"notes": ["ε∞ is 3.43 and ε₀ is too large to be sure of, and 1/ε∞ − 1/ε₀, as a mean over directions, is 0.220. The longitudinal polar modes that screen most lie between 8 and 88 meV. One mean stands for them only roughly.", "Electrons, at a point near k = (0.34, 0.34, 0): the conductivity mass is 0.96, and α uses ⟨√m⟩² = 1.3. Summed over the polar modes, α is 5.73, and with a mean phonon of 31 meV the length √(ħ/2mω) is 9.7 Å. The polaron is bound by 198 meV, and its mass is 42. With the band's anisotropy, the coupling is taken to add to the polaron's mass as α = 8.46 would in a round band. By direction and band, the masses run from about 0.59 to 19 or more, so one mass stands for them only roughly. The polaron's binding and mass count as no value, since so strongly coupled a carrier may well trap itself and hop, which a large polaron's model doesn't describe.", "Holes, at Γ: the conductivity mass is 1.4, and α uses ⟨√m⟩² = 1.6. Summed over the polar modes, α is 6.72, and with a mean phonon of 30 meV the length √(ħ/2mω) is 8.9 Å. The polaron is bound by 233 meV, and its mass is 33. With the band's anisotropy, the coupling is taken to add to the polaron's mass as α = 7.57 would in a round band. By direction and band, the masses run from about 0.76 to 2.6 or more, so one mass stands for them only roughly. The polaron's binding and mass count as no value, since so strongly coupled a carrier may well trap itself and hop, which a large polaron's model doesn't describe. Another valley at the zone-boundary point k = (0.5, 0, 0.5), 0.07 eV further from the gap, is left out."]}, "run_times": {"this_property": ["r²SCAN DFPT Γ-point phonons, permittivity and Born charges with their ground state (12 atoms, 49 k-points, further k-points of its own for the field's response): 15 s on 16 vCPUs (AMD EPYC).", "r²SCAN single point with band energies (12 atoms, 49 k-points, bands at 197 k-points): 8 s on 16 vCPUs (AMD EPYC).", "r²SCAN single point with band energies, 4 runs (12 atoms, 49 k-points): from 10 s (bands at 5 k-points) to 40 s (bands at 56 k-points) on 4 vCPUs (Intel Xeon), summing to 71 s.", "Together these used 11 vCPU-minutes."]}}